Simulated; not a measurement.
{"formula": "Y6PdSb2", "space_group": "P-62m", "property": "a calculation that gave no result", "of": {"calculation": "magnetocrystalline anisotropy", "settings": {"functional": "r2SCAN", "self-consistent": false}}, "method": {"name": "magnetocrystalline anisotropy, for the crystal as relaxed in r²SCAN+rVV10", "program": "dft"}, "notes": ["The remaining notes are on the crystal's structure and ground state.", "r²SCAN+rVV10 can give a metal moments that are too large, or that the real one lacks, and can choose the wrong order."], "structure": {"cell": {"a": 8.314, "c": 4.117}, "sites": [["Y", "3f", 0.4068, 0, 0], ["Y", "3g", 0.7558, 0, 0.5], ["Pd", "1a", 0, 0, 0], ["Sb", "2d", "1/3", "2/3", 0.5]], "relaxed_in": "r²SCAN+rVV10", "starting_structure": "a calculated one from the Alexandria database"}, "ground_state": {"method": "r²SCAN+rVV10", "program": "dft", "energy_above_hull_meV_per_atom": 0, "magnetic_order": "ferromagnetic"}, "notes_on_the_results": {"notes": ["The anisotropy is not settled, since the spins' response to spin–orbit coupling could not be solved."]}, "run_times": {"this_calculation": ["r²SCAN single point with force-theorem magnetic anisotropy, stopped by an error (9 atoms, 225 k-points, spin-polarised): 47 s on 16 vCPUs (AMD EPYC)."]}}